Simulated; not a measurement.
{"formula": "HoNiAl4", "space_group": "Cmcm", "property": "relaxed structure and formation energy", "method": {"name": "r²SCAN", "program": "our DFT code", "known_error": "On compounds of trivalent lanthanides with 4f in the core in our tests, it missed measured volumes by 1.5% and five formation enthalpies by 0.1 eV per atom on average. Its competing phases and elements may have used one too. Put on one zero, their energies agreed within 0.13 meV per atom in nine of ten, but about one magnetic run in fifty ended in another state."}, "notes": ["A learned potential took the relaxation's first steps, and DFT finished it. No distortion of lower symmetry was looked for, except any that an order of spins or orbitals brings, so the crystal may be unstable against one.", "The hull is built from a list of measured and predicted phases of these elements, in the same method. Most of those were relaxed by a learned potential and then loosely by DFT, which in a few left the potential's cell as it was.", "The states at the Fermi level are averaged over about 0.1 eV.", "A label such as Al1 counts that element's sites, in the structure's order.", "The formation energy is relative to hcp Ho (taken without spin, though weak 5d moments would lower it by about 20 meV per atom), ferromagnetic fcc Ni and fcc Al.", "Our list of phases has no other structure of this formula, so none was compared.", "Ho is calculated as trivalent, with its 4f electrons held in the core, so their moment and levels are left out. Its PAW file is pslibrary's, regenerated with an added f projector that was set by agreement with VASP.", "Holding 4f in the core leaves false steps in formation energy from one lanthanide to the next. The energy above the hull mostly cancels these steps. A frozen 4f shell overstates the lanthanides' contraction. In our r²SCAN tests against measured cells, insulators' volumes were typically 2% too large with Pr or Nd and 1 to 2% too small with Dy to Tm, against 0.5% too large with Y, La or Lu."], "structure": {"cell": {"a": 4.029, "b": 15.281, "c": 6.572}, "sites": [["Ho", "4c", 0, 0.3815, 0.25], ["Ni", "4c", 0, 0.7267, 0.25], ["Al", "4a", 0, 0, 0], ["Al", "4c", 0, 0.5766, 0.25], ["Al", "8f", 0, 0.1891, 0.0532]], "relaxed_in": "r²SCAN", "before_relaxation": {"source": "a calculated one from the Materials Project", "space_group": "Cmcm", "cell": {"a": 4.038, "b": 15.275, "c": 6.549}, "sites": [["Ho", "4c", 0, 0.3818, 0.25], ["Ni", "4c", 0, 0.7264, 0.25], ["Al", "4a", 0, 0, 0], ["Al", "4c", 0, 0.5764, 0.25], ["Al", "8f", 0, 0.1889, 0.053]]}}, "values": {"formation_energy_eV_per_atom": -0.586, "energy_above_hull_meV_per_atom": 0, "band_gap_eV": 0.0, "states_at_fermi_level_per_eV_per_atom": 0.32, "unenhanced_sommerfeld_coefficient_mJ_per_K2_per_mol_of_atoms": 0.75, "density_g_per_cm3": 5.44, "volume_Å3_per_atom": 16.86, "magnetic_order_without_4f_moments": "none", "dimensions_of_bonding": 3, "is_polar": false, "nearest_neighbours_Å": {"Ni–Al": 2.29, "Al–Al": 2.59, "Ho–Al": 2.98}, "neighbours": {"Ho": "13 Al at 2.98 to 3.35 Å and 2 Ni at 3.11 Å", "Ni": "7 Al (1 at 2.29, 2 at 2.37 and 4 at 2.46 Å) and 2 Ho at 3.11 Å", "Al1": "8 Al (4 at 2.85, 2 at 2.91 and 2 at 3.29 Å) and 4 Ho at 3.17 Å [cuboctahedron]", "Al2": "1 Ni at 2.29 Å, 8 Al (4 at 2.85 and 4 at 2.95 Å) and 3 Ho (1 at 2.98 and 2 at 3.35 Å) [distorted cuboctahedron]", "Al3": "3 Ni (1 at 2.37 and 2 at 2.46 Å), 6 Al at 2.59 to 2.95 Å and 3 Ho (2 at 3.03 and 1 at 3.21 Å)"}, "shortest_distances_of_other_pairs_Å": {"Ni–Ni": 3.92}, "lowest_mixture_of_other_formulas": [{"formula": "HoNi3Al9", "space_group": "R32", "share_of_atoms": 0.433, "formation_energy_eV_per_atom": -0.557, "structure_is_by_analogy": true}, {"formula": "HoAl2", "space_group": "Fd-3m", "share_of_atoms": 0.4, "formation_energy_eV_per_atom": -0.586, "structure_is_from": "the Materials Project"}, {"formula": "Ni2Al3", "space_group": "P-3m1", "share_of_atoms": 0.167, "formation_energy_eV_per_atom": -0.64, "structure_is_from": "the Materials Project"}], "energy_above_that_mixture_meV_per_atom": -3}, "notes_on_the_results": {"notes": ["The relaxed crystal is itself among the listed phases, one from the Materials Project, and the Materials Project or the COD lists a sample in its space group.", "No lower state came from starting with parallel or opposed spins."]}, "run_times": {"relaxation_and_ground_state": ["The learned potential PET-OMat, first guess at the structure, which DFT may not use (12 atoms): 10 s on 4 vCPUs (AMD EPYC).", "Our DFT code, r²SCAN single point, 8 runs (12 atoms): from 9 s (192 k-points, light settings) to 24 s (162 k-points, spin-polarised, light settings) on 4 vCPUs (AMD EPYC), summing to 1.9 min.", "Our DFT code, r²SCAN single point, 5 runs: from 11 s (12 atoms, 480 k-points) to 24 s (24 atoms, 96 k-points, spin-polarised, light settings) on 16 vCPUs (AMD EPYC), summing to 84 s.", "Our DFT code, r²SCAN relaxation, 2 runs (12 atoms): 6 s (200 k-points, 5 steps) and 13 s (480 k-points, 4 steps) on 16 vCPUs (AMD EPYC).", "Our DFT code, r²SCAN single point with band energies (12 atoms, 240 k-points, bands at 217 k-points): 7 s on 16 vCPUs (AMD EPYC).", "Together these used 38 vCPU-minutes."]}}